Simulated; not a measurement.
{"property": "capture of carriers at a defect's level", "host": "crystalline InGaZnO₄, with Ga and Zn ordered in rows", "formula": "InGaZnO4", "space_group": "P2/m", "defect": "N on a site of O", "symbol": "N_O", "level": "(+5/+4)", "lies_on": "site 4 of O's 4 kinds (3 In and 1 Zn at a mean 2.12 Å in the crystal)", "series": ["Capture at the levels of N_O in crystalline InGaZnO₄, with Ga and Zn ordered in rows", "Capture at the (+5/+4) level of N_O in crystalline InGaZnO₄, with Ga and Zn ordered in rows, alone and with a neighbouring defect", "Capture at the (+5/+4) level of defects on a site of O in crystalline InGaZnO₄, with Ga and Zn ordered in rows", "Capture at the (+5/+4) level of N on an anion's site, in several hosts"], "method": "Every value is calculated by DFT, and not measured, in our plane-wave PAW DFT code. Each is under its method's name: the screened hybrid HSE06; DD-r²SCAN, which is r²SCAN with a share of 1/ε∞ = 0.247 of unscreened exact exchange; the middle-range hybrid HISS; or plain r²SCAN, whose gap is too narrow. The cell has 168 sites, on r²SCAN's lattice, with one mean-value k-point and smooth cutoffs centred on 510 eV (HSE06 and HISS) and 540 eV (DD-r²SCAN and r²SCAN). Each charge's start came from a search of many sites, shapes and spins in r²SCAN and HSE06, on an earlier build. HSE06 relaxed those starts. To find two states that a downhill path joins, one charge's structure is then given the other charge and relaxed. Each method relaxed both states at those spins, and followed each along the line through the minima, with closed shells kept unpolarised. Lower electronic states were searched for at both minima's structures, and not at the other points. The points take a looser SCF tolerance than the default, which moved a test's energy by under 0.2 meV. Where the carrier leaves its orbital on the defect, the difference of the two curves is extended as a straight line. Levels have Kumagai and Oba's correction (Phys. Rev. B 89, 195205), and count from that method's own band edges. The ions beyond the cell are added, as a second vibration that a point charge displaces, to the relaxation energies, Huang–Rhys factors, light, barriers and cross-sections. Cross-sections follow Alkauskas, Yan and Van de Walle (Phys. Rev. B 90, 075202), on each method's anharmonic curves. All take HSE06's electron–phonon coupling with the bands within 26 meV of the edge, uncorrected for the cell's charge, and a point charge's Sommerfeld factor at HSE06's harmonic mean mass. That analysis is by our own code. There is no spin–orbit coupling, dispersion term, vibrational entropy or narrowing of the gap by vibrations.", "lab_check": {"result": "This kind missed most of the marks that were set before it was compared with measurements. Only its levels passed. The figures are HSE06's, mostly for Si, Ge and GaN, and no gate oxide or silicon nitride was checked.", "levels": "Passed in HSE06 and DD-r²SCAN, and missed in the other two. 55 of 57 were found, and missed by 0.13 eV on average (10% of the gap), and by up to 0.67. DD-r²SCAN's missed by 0.13, HISS's by 0.18 and r²SCAN's by 0.28. Differences within a host missed by 0.14 eV, which is 90% of their mean size, though those over 0.2 eV had the right sign in 93% of pairs. The only three in oxides (Ga₂O₃ and ZnO) were all about 0.4 eV too shallow (34 to 71% of their depth). HSE06's gaps of GaN and AlN are 8% too narrow, and the other hybrids' 5 to 16% too wide. Oxides' gaps may be further off.", "relaxation_energies": "Missed. 20 were too large by 0.17 eV on average (53% of the measured mean), as an offset and not a factor, and the other hybrids' were larger still. In GaN about 0.07 eV of that comes from how the measured ones are defined. Changes within a host were good to 28%, and those over 0.1 eV had the right sign in 96% of pairs. Ten phonon energies were 37% too low, largely as they leave out the ions beyond the cell.", "light": "Missed. All 16 energies were too low, by 0.45 eV on average (17%; DD-r²SCAN's missed by 12% and HISS's by 11%) and by up to 1.3 in ZnO, though changes over 0.2 eV within a host all had the right sign. Ten widths in GaN were within 11% on average, but their order was unreliable.", "cross_sections": "Missed badly. 30 of 44 got a value. The 16 that release under three times their relaxation energy were off by a median factor of 10, and by up to 10⁵. The other 14 were off by a median factor of about 6,000, and by up to 10¹⁰ or more, nearly all too low, as were all 7 at attractive centres.", "barriers": "Missed. The cross-sections' own had a value for only 11, which missed by 0.02 eV on average, or as much as their size. Of the 16 classical barriers on the curves, 8 were under 0.1 eV, and the rest were 0.12 to 2.3 eV. So a high barrier or a small cross-section here doesn't show that the real capture is slow."}, "known_error": "A random sample, of 69 levels of 25 defects, was repeated in HSE06 in a cell about twice as large, at one k-point. In gaps over 2 eV the levels moved by 0.3% of the gap on average, the relaxation energies by 1.5% of their mean and the barriers by 5% of theirs. In narrower gaps those were 1.3%, 7% and 27%, the last mostly in a few cases. Cross-sections typically moved under twofold, but at worst by over 10⁵ (in Ge). By the later, fuller set of those repeats, about one in nine distances between the minima, and one in seven Huang–Rhys factors, moved by 10% or more. Searching 26 crossings in all coordinates changed their barriers by about 20% of their mean, and lowered 5 by over 0.1 eV. In a small cell, VASP's HSE06 repeated 172 sums of the two relaxation energies to 0.3% of their mean in the wider gaps, and to 0.5% in the narrower. In one more it ended in another electronic state, and was 55% higher. A barrier that rests on an extended curve is rough. Searching 61 defects again, with three times the random moves, found a lower state at 7 of their 183 stable charges (4%).", "definitions": "Q is the mass-weighted distance along the straight line from the higher charge's minimum (x = 0) to the lower's (x = 1). A charge's relaxation energy is its energy at the other's structure above its own minimum. Its phonon energy is from the cell's curvature along Q about that minimum, and its Huang–Rhys factor counts the phonons in its relaxation. A barrier on the curves is the least classical energy at which the two states meet, with the carrier at its band's edge. Tunnelling or a crossing off the line can make a real activation energy far lower, and a repulsive centre's field adds to it. Marcus's is (released − λ)²/4λ, for the mean relaxation energy λ, where the two are within twofold. A capture is inverted if it releases more than the final charge's relaxation energy. Light's energies are vertical ones, between the level and that band's edge. They're given where they lie in the gap and both charges keep the carrier on the defect, and don't show that it glows. A width is at half height, for a Gaussian. It takes one vibration along the line for all those in the cell, and so is narrower than they would give wherever soft and stiff ones both take part. A cross-section is for direct capture by many phonons alone, into one final structure, and is the coefficient over √(3kT/m), with the density-of-states mass. It leaves out capture through excited or hydrogen-like states, other vibrations, Auger capture and light, so a real one can be far larger. The carrier is taken to be in its band, though many oxides trap holes by themselves. A host's atom between the sites, with an empty site beside it, has sometimes just swung aside by about 1 Å, with its bonds whole. A small v is a vacancy.", "notes_with_values_in_HSE06_unless_they_name_another_method": ["Some of these results are doubtful; see the notes after them."], "band_gap_eV": {"HSE06": 3.02, "DD-r²SCAN": 4.08, "HISS": 4.04, "r²SCAN": 1.79}, "level_above_valence_band_eV": {"HSE06": 0.21, "DD-r²SCAN": 0.61, "HISS": 0.65, "r²SCAN": -0.73}, "distance_between_the_minima_u½Å": {"HSE06": 3.57, "DD-r²SCAN": 3.66, "HISS": 3.69, "r²SCAN": 3.26}, "longest_move_of_an_atom_Å": {"HSE06": 0.16, "DD-r²SCAN": 0.16, "HISS": 0.17, "r²SCAN": 0.16}, "part_of_each_relaxation_energy_from_ions_beyond_the_cell_eV": 0.26, "states": [{"charge": 5, "net_spin_μB": 0, "structure_in_HSE06": "One N lies between the sites, with 2 O at 1.22 to 1.27 Å and 1 In at 2.46 Å. A 4-fold site of O is empty, 2.13 Å from the N. Of the host's other atoms, these have drawn together: O–In from 3.38 to 2.20 Å.", "relaxation_energy_eV": {"HSE06": 1.42, "DD-r²SCAN": 1.53, "HISS": 1.63, "r²SCAN": 0.9}, "phonon_energy_meV": {"HSE06": 29, "DD-r²SCAN": 29, "HISS": 29, "r²SCAN": 27}, "Huang_Rhys_factor": {"HSE06": 44.0, "DD-r²SCAN": 47.0, "HISS": 50.0, "r²SCAN": 27.0}}, {"charge": 4, "net_spin_μB": 1, "structure_in_HSE06": "One N lies between the sites, with 2 O at 1.32 to 1.37 Å and 1 In at 2.30 Å. A 4-fold site of O is empty, 2.04 Å from the N. Of the host's other atoms, these have drawn together: O–In from 3.38 to 2.25 Å.", "relaxation_energy_eV": {"HSE06": 1.6, "DD-r²SCAN": 1.68, "HISS": 1.75, "r²SCAN": 1.38}, "phonon_energy_meV": {"HSE06": 30, "DD-r²SCAN": 30, "HISS": 31, "r²SCAN": 30}, "Huang_Rhys_factor": {"HSE06": 48.0, "DD-r²SCAN": 51.0, "HISS": 52.0, "r²SCAN": 41.0}}], "electron_capture": {"reaction": "N_O(+5) + e⁻ → N_O(+4)", "centre": "attractive", "energy_released_eV": {"HSE06": 2.81, "DD-r²SCAN": 3.48, "HISS": 3.39, "r²SCAN": 2.52}, "barrier_rests_on_an_extended_curve_in": "HSE06, DD-r²SCAN, HISS and r²SCAN", "Marcus's_barrier_eV": {"HSE06": 0.28, "DD-r²SCAN": 0.54, "HISS": 0.43, "r²SCAN": 0.42}, "emitted_light_eV": {"HSE06": 1.21, "DD-r²SCAN": 1.79, "HISS": 1.64, "r²SCAN": 1.14}, "its_width_at_0_K_eV": {"HSE06": 0.56, "DD-r²SCAN": 0.58, "HISS": 0.59, "r²SCAN": 0.53}, "doubts_on_the_cross_section": "With the coupling at N_O(+5) instead, HSE06 gives 6.4e-19 cm². An attractive centre often captures much faster through its hydrogen-like states.", "direct_multiphonon_cross_section_at_300_K_cm²": {"HSE06": 2.9e-17, "DD-r²SCAN": 2.3e-20, "HISS": 2.9e-19, "r²SCAN": 2.7e-17}, "its_range_among_the_hybrids_in_decades": 3.1, "in_HSE06": {"coupling_eV_per_u½Å": 0.006, "coupling_taken_at": "N_O(+4)", "Sommerfeld_factor_at_300_K": 34.0, "coefficient_at_300_K_cm³_per_s": 6.7e-10, "cross_section_cm²": {"150 K": 5.9e-18, "450 K": 9.2e-17}, "its_activation_energy_near_300_K_eV": 0.08}}, "hole_capture": {"reaction": "N_O(+4) + h⁺ → N_O(+5)", "centre": "repulsive", "energy_released_eV": {"HSE06": 0.21, "DD-r²SCAN": 0.61, "HISS": 0.65, "r²SCAN": -0.73}, "Marcus's_barrier_eV": {"HSE06": 0.28, "DD-r²SCAN": 0.16, "HISS": 0.16, "r²SCAN": 0.77}, "absorbed_light_that_frees_the_carrier_eV": {"HSE06": 1.81, "DD-r²SCAN": 2.29, "HISS": 2.4, "r²SCAN": 0.65}, "doubts_on_the_cross_section": "A point charge overstates the repulsion of so heavy or weakly screened a carrier.", "direct_multiphonon_cross_section_at_300_K_cm²": {"HSE06": "under 1e-24", "DD-r²SCAN": "under 1e-24", "HISS": "under 1e-24", "r²SCAN": "under 1e-24"}, "in_HSE06": {"coupling_eV_per_u½Å": 0.0022, "coupling_taken_at": "N_O(+5)", "Sommerfeld_factor_at_300_K": 5.5e-11}}, "agreement_between_methods": {"the_level_lies": {"in the gap's lower half": "HSE06, DD-r²SCAN and HISS", "outside the gap": "r²SCAN"}, "the_lower_barrier_on_the_curves_is": {"the electron's": "HSE06 and r²SCAN", "the hole's": "DD-r²SCAN and HISS"}, "the_electron's_capture_is": {"inverted": "HSE06, DD-r²SCAN, HISS and r²SCAN"}, "the_hole's_capture_is": {"not inverted": "HSE06, DD-r²SCAN, HISS and r²SCAN"}, "range_of_λ_among_the_hybrids_as_percent_of_its_mean": 11}, "atoms_in_HSE06": {"orbital_that_takes_the_carrier": "By Löwdin's projections at x = 0.5 and one k-point, which can make like atoms differ, it has 49% on N1 (mostly p), 22% on O1 (mostly p) and 14% on O2 (mostly p), and 1% on the half of the atoms that is furthest from the defect.", "bonds_and_near_distances_that_change_most_Å_from_+5_to_+4": ["In4–O1 2.645 → 2.420", "O2–Zn2 2.475 → 2.250", "N1–In3 2.462 → 2.298", "Zn3–O7 2.495 → 2.349", "Ga1–O1 2.194 → 2.073", "Zn1–O2 2.217 → 2.110"], "columns": "atom | place at x = 0, in Å from the defect's middle | move to x = 1, in Å | moments at x = 0 and 1, in μB | Bader charges likewise", "nearest_atoms": ["N1 | 0.35 0.96 0.29 | 0.06 -0.08 -0.12 | 0.00 0.56 | 0.56 0.19", "O1 | 1.25 1.76 0.09 | 0.13 0.00 -0.04 | 0.00 0.21 | -0.64 -0.80", "O2 | 0.02 0.91 1.52 | -0.08 0.05 -0.06 | 0.00 0.11 | -0.74 -0.86", "In1 | 1.49 -1.96 -1.22 | 0.00 0.01 -0.03 | 0.00 0.01 | 1.96 1.95", "Zn1 | -0.32 -1.21 2.08 | 0.01 0.15 -0.05 | 0.00 0.01 | 1.32 1.33", "In2 | -2.17 -2.04 -1.41 | 0.00 0.01 0.00 | 0.00 0.00 | 1.94 1.94", "In3 | -0.52 1.03 -2.01 | 0.01 0.00 0.08 | 0.00 0.02 | 1.96 1.96", "O3 | -1.93 1.85 -0.43 | -0.08 0.03 -0.03 | 0.00 0.02 | -1.28 -1.30", "O4 | 1.34 -1.77 1.46 | 0.01 -0.02 0.11 | 0.00 0.00 | -1.31 -1.32", "Ga1 | 1.61 2.08 2.23 | -0.07 -0.06 -0.13 | 0.00 0.01 | 1.97 1.99", "O5 | -0.32 -2.70 -2.25 | -0.01 0.00 -0.02 | 0.00 0.00 | -1.30 -1.30", "O6 | 1.28 -0.02 -2.13 | 0.03 -0.02 -0.06 | 0.00 0.00 | -1.28 -1.28", "Zn2 | -2.19 2.02 1.51 | 0.12 -0.06 -0.01 | 0.00 0.01 | 1.35 1.36", "O7 | 3.01 0.96 1.99 | 0.02 -0.02 0.08 | 0.00 0.01 | -1.31 -1.32", "In4 | 3.13 0.91 -1.56 | -0.05 0.02 0.11 | 0.00 0.01 | 1.98 1.99", "Zn3 | 3.10 0.90 4.48 | -0.02 0.02 -0.07 | 0.00 0.00 | 1.35 1.36"]}, "curves_in_HSE06": {"columns": "x | Q in u½Å | the cell's energy in eV above its own minimum, of N_O(+5) | of N_O(+4). Brackets mark a point that the curve leaves out, as one charge's electrons are changing their state there or before it, and a dash one that wasn't obtained.", "points": ["-1.45 | -5.16 | 2.591 | –", "-1.06 | -3.77 | 1.396 | –", "-0.69 | -2.47 | 0.600 | –", "-0.34 | -1.21 | 0.143 | (2.257)", "0.00 | 0.00 | 0.000 | 1.336", "0.25 | 0.89 | 0.077 | 0.761", "0.50 | 1.79 | 0.305 | 0.342", "0.75 | 2.68 | 0.673 | 0.086", "1.00 | 3.57 | 1.160 | 0.000", "1.32 | 4.71 | (1.866) | 0.143", "1.65 | 5.90 | (2.604) | 0.603", "1.99 | 7.11 | (3.361) | 1.401", "2.35 | 8.38 | – | 2.594"]}, "host_crystal": {"primitive_cell_Å": ["6.6346 0.0248 0.0275", "-1.6479 2.8543 0.0000", "1.6985 0.9806 8.6074"], "supercell_matrix": [[-2, -3, 1], [0, 3, -1], [-1, -3, -1]], "nearest_image_Å": 13.2, "means_over_directions_in_r²SCAN": {"optical_permittivity": 4.05, "static_permittivity": 11.9, "mean_longitudinal_optical_phonon_meV": 70}, "masses_of_one_band_and_valley_in_HSE06": {"electron": {"density_of_states": 0.25, "harmonic_mean": 0.25}, "hole": {"density_of_states": 2.1, "harmonic_mean": 1.7}}}, "notes_on_the_results": {"notes_with_values_in_HSE06_unless_they_name_another_method": ["In N_O(+5), N has left its site.", "At the other charge's structure N_O(+5) has a lower electronic state than the one whose values are given: by 0.24 eV in r²SCAN (net spin 0 μB).", "In N_O(+4), N has left its site.", "In HSE06, DD-r²SCAN, HISS and r²SCAN the charge correction of N_O(+5) is large or fits poorly, so the level is less sure.", "In HSE06, DD-r²SCAN, HISS and r²SCAN the charge correction of N_O(+4) is large or fits poorly, so the level is less sure.", "In r²SCAN the level lies outside the gap, so one of the two charges would give up its carrier to a band."]}, "run_times": ["HSE06 relaxation and search for lower electronic states in our DFT code, 3 runs (168 atoms): 22 to 28 s each on one H200.", "HSE06 in our DFT code: both charges' relaxations, the points of both curves, and the searches for lower electronic states (168 atoms): 191 s on one H200.", "HSE06 relaxation of the perfect supercell, and band edges in the primitive cell, in our DFT code (168 atoms): 20 s on one H200.", "HSE06 electron–phonon couplings with the band edges in our DFT code (168 atoms): 131 s on one H200.", "DD-r²SCAN in our DFT code: both charges' relaxations, the points of both curves, and the searches for lower electronic states (168 atoms): 243 s on one H200.", "DD-r²SCAN relaxation of the perfect supercell, and band edges in the primitive cell, in our DFT code (168 atoms): 27 s on one H200.", "HISS in our DFT code: both charges' relaxations, the points of both curves, and the searches for lower electronic states (168 atoms): 283 s on one H200.", "HISS relaxation of the perfect supercell, and band edges in the primitive cell, in our DFT code (168 atoms): 41 s on one H200.", "r²SCAN in our DFT code: both charges' relaxations, the points of both curves, and the searches for lower electronic states (168 atoms): 1,358 s on 32 vCPUs (Intel Xeon).", "r²SCAN relaxation of the perfect supercell, and band edges in the primitive cell, in our DFT code (168 atoms): 18 s on 32 vCPUs (AMD EPYC)."]}